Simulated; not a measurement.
{"formula": "MnPd3Sb", "space_group": "P4/mmm", "property": "Bader charges", "method": {"name": "r²SCAN, with Bader's analysis of the density", "program": "our DFT code", "known_error": "In our tests on over 100 crystals, our DFT code's and VASP's mean charges of an element differed by 0.01 e in the median, and by about 0.3 e at most, in perchlorates, where our DFT code's match a calculation with all the electrons."}, "notes": ["Sites are numbered by element in the order of the structure's list, and are given only where an element's atoms differ by 0.05 e or more.", "A Bader charge is not an oxidation state: in a salt it's usually smaller, and in an alloy it also counts how the atoms share the space.", "Our own script averages the atoms' charges, and gives any maximum of the density on a bond between two like atoms of a non-metal or metalloid to those atoms.", "Electrons between the atoms, as in an electride, count as an atom's unless the density has a maximum there.", "The values leave out spin–orbit coupling.", "The remaining notes are on the crystal's structure and ground state.", "r²SCAN can give a metal moments that are too large, or that the real one lacks, and can choose the wrong order."], "values": {"mean_charges_e": {"Mn": 0.9, "Pd": -0.39, "Sb": 0.27}, "charges_of_unlike_sites_e": {"Mn1": 0.85, "Mn2": 0.92, "Pd1": -0.31, "Pd2": -0.4, "Sb1": 0.09, "Sb2": 0.36}, "mean_basin_volumes_Å3": {"Mn": 11.1, "Pd": 17.5, "Sb": 19.5}}, "structure": {"cell": {"a": 5.732, "c": 7.595}, "sites": [["Mn", "1a", 0, 0, 0], ["Mn", "2e", 0, 0.5, 0.5], ["Pd", "1b", 0, 0, 0.5], ["Pd", "8r", 0.2485, 0.2485, 0.2468], ["Sb", "1d", 0.5, 0.5, 0.5], ["Sb", "2f", 0, 0.5, 0]], "relaxed_in": "r²SCAN", "starting_structure": "a calculated one from the Alexandria database"}, "ground_state": {"method": "r²SCAN", "program": "our DFT code", "energy_above_hull_meV_per_atom": 88, "magnetic_order": "ferromagnetic"}, "run_times": {"this_property": ["Our DFT code, r²SCAN single point with Bader charges (15 atoms, 392 k-points, spin-polarised): 78 s on 16 vCPUs (Intel Xeon)."]}}